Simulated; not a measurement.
{"formula": "Cu2Zn8Ga", "space_group": "C2/m", "property": "Bader charges", "method": {"name": "r²SCAN, with Bader's analysis of the density", "program": "our DFT code", "known_error": "In our tests on over 100 crystals, our DFT code's and VASP's mean charges of an element differed by 0.01 e in the median, and by about 0.3 e at most, in perchlorates, where our DFT code's match a calculation with all the electrons."}, "notes": ["Sites are numbered by element in the order of the structure's list, and are given only where an element's atoms differ by 0.05 e or more.", "A Bader charge is not an oxidation state: in a salt it's usually smaller, and in an alloy it also counts how the atoms share the space.", "Our own script averages the atoms' charges, and gives any maximum of the density on a bond between two like atoms of a non-metal or metalloid to those atoms.", "Electrons between the atoms, as in an electride, count as an atom's unless the density has a maximum there."], "structure": {"cell": {"a": 6.332, "b": 11.645, "c": 4.694, "beta": 110.97}, "sites": [["Cu", "4g", 0, 0.2988, 0], ["Zn", "4h", 0, 0.2276, 0.5], ["Zn", "4i", 0.4193, 0, 0.7218], ["Zn", "8j", 0.2108, 0.1152, 0.1744], ["Ga", "2c", 0, 0, 0.5]], "relaxed_in": "r²SCAN", "starting_structure": "a calculated one from the Alexandria database"}, "values": {"mean_charges_e": {"Cu": -0.25, "Zn": 0.08, "Ga": -0.16}, "charges_of_unlike_sites_e": {"Zn1": 0.16, "Zn2": 0.06, "Zn3": 0.06}, "mean_basin_volumes_Å3": {"Cu": 14.3, "Zn": 14.4, "Ga": 17.4}}, "ground_state": {"method": "r²SCAN", "program": "our DFT code", "energy_above_hull_meV_per_atom": 121, "magnetic_order": "none"}, "run_times": {"this_property": ["Our DFT code, r²SCAN single point with Bader charges (11 atoms, 576 k-points): 42 s on 16 vCPUs (Intel Xeon)."]}}